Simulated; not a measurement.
{"formula": "Zr2NiGa8", "space_group": "P4/mmm", "property": "electric field gradients and quadrupole couplings", "method": {"name": "r²SCAN", "program": "our DFT code", "known_error": "In our tests on 74 crystals, 83 quadrupole couplings of various elements lay typically 10% from the measured ones, and within 25% four times in five, though small ones can be far off."}, "notes": ["The gradients are for atoms at rest. Vzz is the tensor's principal value of largest size. A coupling is the size of eQVzz/h, for the isotope's tabulated quadrupole moment Q (Stone, IAEA, INDC(NDS)-0833, 2021). A site's number counts its element's sites in the structure's order.", "The gradient at Ni is less sure than the known error says. In our repeats of gradients over 0.3 × 10²¹ V/m² that passed our other checks, our DFT code's and VASP's sizes differed by over a quarter at 17 of 48 sites of Ni and 12 of 44 of Ir, against 4% of all others."], "caution": "Some of these results are doubtful; see the notes after them.", "structure": {"cell": {"a": 4.113, "c": 10.683}, "sites": [["Zr", "2g", 0, 0, 0.315], ["Ni", "1a", 0, 0, 0], ["Ga", "2e", 0, 0.5, 0.5], ["Ga", "2h", 0.5, 0.5, 0.3045], ["Ga", "4i", 0, 0.5, 0.1218]], "relaxed_in": "r²SCAN", "starting_structure": "a calculated one from the Alexandria database"}, "values": {"sites": {"Zr": {"Vzz_1e21_V_per_m2": -1.25, "asymmetry": 0.0, "isotope": "91Zr", "quadrupole_coupling_size_MHz": 5.32, "highest_NQR_line_MHz": 1.6}, "Ni": {"Vzz_1e21_V_per_m2": 0.84, "asymmetry": 0.0, "isotope": "61Ni", "quadrupole_coupling_size_MHz": 3.29, "highest_NQR_line_MHz": 1.65}, "Ga1": {"Vzz_1e21_V_per_m2": 9.8, "asymmetry": 0.05, "Vzz_axis": "at right angles to c", "isotope": "69Ga", "quadrupole_coupling_size_MHz": 40.5, "highest_NQR_line_MHz": 20.3}, "Ga2": {"Vzz_1e21_V_per_m2": 6.01, "asymmetry": 0.0, "Vzz_axis": "along c", "isotope": "69Ga", "quadrupole_coupling_size_MHz": 24.9, "highest_NQR_line_MHz": 12.4}, "Ga3": {"Vzz_1e21_V_per_m2": 10.2, "asymmetry": 0.33, "Vzz_axis": "at right angles to c", "isotope": "69Ga", "quadrupole_coupling_size_MHz": 42.0, "highest_NQR_line_MHz": 21.4}}}, "ground_state": {"method": "r²SCAN", "program": "our DFT code", "energy_above_hull_meV_per_atom": 34, "magnetic_order": "none"}, "notes_on_the_results": {"notes": ["By Löwdin's projections, Ga1's p orbital along the axis of Vzz holds 0.56 electrons, and the two across it 0.76 each on average; Ga2's p orbital along the axis of Vzz holds 0.63 electrons, and the two across it 0.75 each on average; Ga3's p orbital along the axis of Vzz holds 0.58 electrons, and the two across it 0.79 each on average. These counts move charge from anions to cations, so they compare only between sites with like neighbours, and to about 0.03 electron. In our tests such counts followed large changes of a gradient, but not always those of about 10%.", "At Zr and Ni, a coarser mesh of k-points may change the gradient by up to a quarter, or by 0.04 × 10²¹ V/m² where it is small."]}, "run_times": {"this_property": ["Our DFT code, r²SCAN single point with electric field gradients (11 atoms, 968 k-points): 10 s on 16 vCPUs (AMD EPYC).", "Our DFT code, r²SCAN single point with electric field gradients (11 atoms, 486 k-points): 23 s on 4 vCPUs (AMD EPYC).", "Our DFT code, r²SCAN single point (11 atoms, 486 k-points): 33 s on 4 vCPUs (AMD EPYC).", "Together these used 6.4 vCPU-minutes."]}}